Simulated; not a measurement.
{"formula": "TaNb5Sn2", "space_group": "P-4m2", "property": "electric field gradients and quadrupole couplings", "method": {"name": "r²SCAN", "program": "dft", "known_error": "In our tests on 74 crystals, 83 quadrupole couplings of various elements lay typically 10% from the measured ones, and within 25% four times in five, though small ones can be far off."}, "notes": ["The gradients are for atoms at rest. Vzz is the tensor's principal value of largest size. A coupling is the size of eQVzz/h, for the isotope's tabulated quadrupole moment Q (Stone, IAEA, INDC(NDS)-0833, 2021). A site's number counts its element's sites in the structure's order.", "Spin–orbit coupling is left out, which can move the gradients at and beside Ta and Sn. In our tests it moved some heavy elements' by next to nothing, and Bi's in Bi₂Se₃ by over half."], "caution": "Some of these results are doubtful; see the notes after them.", "values": {"sites": {"Ta": {"Vzz_1e21_V_per_m2": -2.17, "asymmetry": 0.0, "isotope": "181Ta", "quadrupole_coupling_size_MHz": 166, "highest_NQR_line_MHz": 35.7}, "Nb1": {"Vzz_1e21_V_per_m2": 0.68, "asymmetry": 0.0, "Vzz_axis": "along c (towards a neighbouring Ta)", "isotope": "93Nb", "quadrupole_coupling_size_MHz": 5.29, "highest_NQR_line_MHz": 0.882}, "Nb2": {"Vzz_1e21_V_per_m2": 7.37, "asymmetry": 0.42, "Vzz_axis": "at right angles to c (towards a neighbouring Nb)", "isotope": "93Nb", "quadrupole_coupling_size_MHz": 57.0, "highest_NQR_line_MHz": 9.37}, "Sn": {"Vzz_1e21_V_per_m2": 1.77, "asymmetry": 0.02}}}, "structure": {"cell": {"a": 5.267, "c": 5.373}, "sites": [["Ta", "1a", 0, 0, 0], ["Nb", "1d", 0, 0, 0.5], ["Nb", "4k", 0.2426, 0.5, 0.2484], ["Sn", "2g", 0, 0.5, 0.7487]], "relaxed_in": "r²SCAN", "starting_structure": "a calculated one from the Open Quantum Materials Database"}, "ground_state": {"method": "r²SCAN", "program": "dft", "energy_above_hull_meV_per_atom": 0, "magnetic_order": "none"}, "notes_on_the_results": {"notes": ["By Löwdin's projections, Nb1's d orbitals hold 4.41 electrons, and dxy + dx²−y² − (dxz + dyz)/2 − dz² is −0.07, with z along the axis of Vzz; Nb2's d orbitals hold 4.39 electrons, and dxy + dx²−y² − (dxz + dyz)/2 − dz² is −0.07, with z along the axis of Vzz. These counts move charge from anions to cations, so they compare only between sites with like neighbours, and to about 0.03 electron. A positive imbalance makes Vzz more positive, but uneven p orbitals, which aren't counted, often outweigh it.", "At Ta and Sn, a coarser mesh of k-points may change the gradient by up to a quarter, or by 0.04 × 10²¹ V/m² where it is small."]}, "run_times": {"this_property": ["r²SCAN single point with electric field gradients (8 atoms, 2,560 k-points): 21 s on 16 vCPUs (AMD EPYC).", "r²SCAN single point with electric field gradients (8 atoms, 1,152 k-points): 35 s on 4 vCPUs (AMD EPYC).", "r²SCAN single point (8 atoms, 588 k-points): 29 s on 4 vCPUs (AMD EPYC).", "Together these used 9.9 vCPU-minutes."]}}